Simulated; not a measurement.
{"formula": "La8Rh3Ir", "space_group": "Cm", "property": "Bader charges", "method": {"name": "r²SCAN, with Bader's analysis of the density", "program": "our DFT code", "known_error": "In our tests on over 100 crystals, our DFT code's and VASP's mean charges of an element differed by 0.01 e in the median, and by about 0.3 e at most, in perchlorates, where our DFT code's match a calculation with all the electrons."}, "notes": ["Sites are numbered by element in the order of the structure's list, and are given only where an element's atoms differ by 0.05 e or more.", "A Bader charge is not an oxidation state: in a salt it's usually smaller, and in an alloy it also counts how the atoms share the space.", "Our own script averages the atoms' charges, and gives any maximum of the density on a bond between two like atoms of a non-metal or metalloid to those atoms.", "Electrons between the atoms, as in an electride, count as an atom's unless the density has a maximum there.", "The values leave out spin–orbit coupling."], "caution": "The crystal's structure or ground state is in some doubt; see the notes after the results.", "structure": {"cell": {"a": 14.398, "b": 8.627, "c": 6.462, "beta": 108.2}, "sites": [["La", "2a", 0.0011, 0, -0.0006], ["La", "2a", 0.2418, 0, 0.4375], ["La", "2a", 0.5, 0, 0], ["La", "2a", 0.742, 0, 0.4363], ["La", "4b", 0.0414, 0.2493, 0.5531], ["La", "4b", 0.2838, 0.2504, 0.989], ["Rh", "2a", 0.6618, 0, 0.8142], ["Rh", "4b", 0.1217, 0.2518, 0.1747], ["Ir", "2a", 0.1601, 0, 0.8056]], "relaxed_in": "r²SCAN", "starting_structure": "a calculated one from the Alexandria database"}, "values": {"mean_charges_e": {"La": 0.88, "Rh": -1.7, "Ir": -1.97}, "charges_of_unlike_sites_e": {"La1": 0.72, "La2": 1.07, "La3": 0.68, "La4": 1.03, "La5": 1.07, "La6": 0.71}, "mean_basin_volumes_Å3": {"La": 32.7, "Rh": 29.2, "Ir": 31.7}}, "ground_state": {"method": "r²SCAN", "program": "our DFT code", "energy_above_hull_meV_per_atom": 48, "magnetic_order": "none"}, "notes_on_the_results": {"notes": ["The remaining notes are on the crystal's structure and ground state.", "Started from a learned potential's guess instead, DFT relaxes the crystal into another form, with space group C2/m and 32.41 Å³ per atom, which is 37 meV per atom lower, and which the energy above the hull doesn't count."]}, "run_times": {"this_property": ["Our DFT code, r²SCAN single point with Bader charges (12 atoms, 240 k-points): 33 s on 16 vCPUs (AMD EPYC)."]}}